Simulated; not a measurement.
{"formula": "Ba3GaGe3", "space_group": "Imm2", "property": "orbital make-up of the electronic states", "method": {"name": "r²SCAN, with Löwdin's projections of the states", "program": "our DFT code", "known_error": "In our tests on 61 crystals, our DFT code and VASP agreed within 0.05 eV on a centre and 1 point on a share nine times in ten, but another choice of orbitals often changes a share by 10 to 60% of itself, and typically moves a centre by 0.1 eV, or by 0.3 for an early metal's d and 0.7 for a metal's p."}, "notes": ["Our DFT code projects the states on free atoms' orbitals, made orthogonal by Löwdin's method, and our own script averages over energy, so counts and shares are approximate.", "A shell's centre is the mean energy of the middle 80% of its filled states, over all its element's atoms, and its marks are the means around their 10% and 90% points. Its count includes its share of the bonds, so a formally empty shell has one too.", "Energies are from the Fermi level, and states are counted down to −17 eV. A shell may have gaps between its marks, so its centre is a mean and needn't be a level. Weight in a distant band can pull a mark far out, and the centre too.", "Densities of states are of both spins, and are converged to about 5%, except beside narrow peaks and in dips. Those at the Fermi level are averaged over about 0.1 eV, so beside a steep edge they take in its tail.", "The rest of the states lies in shells that aren't named, such as most elements' outer s, or in no orbital, as between the atoms. Most metals' empty p shells aren't projected on, so their neighbours' counts and shares take in part of that weight.", "The empty d shell of Ba is projected on for the shares, and not for the counts.", "The d shell of Ba is wide enough to take in part of the neighbours' states, so its weight at the Fermi level can be too high.", "These states are calculated without spin–orbit coupling, which would split Ba 5p."], "structure": {"cell": {"a": 4.294, "b": 5.07, "c": 19.785}, "sites": [["Ba", "2a", 0, 0, 0], ["Ba", "2a", 0, 0, 0.365], ["Ba", "2b", 0, 0.5, 0.6778], ["Ga", "2b", 0, 0.5, 0.2462], ["Ge", "2a", 0, 0, 0.5446], ["Ge", "2a", 0, 0, 0.8149], ["Ge", "2b", 0, 0.5, 0.1187]], "relaxed_in": "r²SCAN", "starting_structure": "a calculated one from the Alexandria database"}, "values": {"filled_shells": {"Ba 5p": {"electrons_per_atom": 6.0, "centre_eV": -14.13, "lower_mark_eV": -14.5, "upper_mark_eV": -13.5}, "Ga 4s": {"electrons_per_atom": 1.2, "centre_eV": -6.77, "lower_mark_eV": -9.7, "upper_mark_eV": -3.5}, "Ga 4p": {"electrons_per_atom": 2.5, "centre_eV": -3.2, "lower_mark_eV": -9.8, "upper_mark_eV": -0.6}, "Ge 4s": {"electrons_per_atom": 1.5, "centre_eV": -8.44, "lower_mark_eV": -10.5, "upper_mark_eV": -4.7}, "Ge 4p": {"electrons_per_atom": 3.5, "centre_eV": -2.4, "lower_mark_eV": -7.0, "upper_mark_eV": -1.0}}, "states_at_the_fermi_level_per_eV_per_atom": 0.38, "mean_states_per_eV_per_atom_in_ranges_from_the_fermi_level": {"−1.5 to 0 eV": 0.42, "−0.3 to 0 eV": 0.32, "0 to 0.3 eV": 0.54, "0 to 1.5 eV": 0.61}, "shares_at_the_fermi_level_percent": {"Ba 5d": 56, "Ge 4p": 20, "Ga 4p": 13, "Ge 4s": 4, "Ga 4s": 2, "the rest": 6}, "states_at_the_fermi_level_per_eV_per_atom_of_its_element": {"Ba 5d": 0.49, "Ga 4s": 0.045, "Ga 4p": 0.33, "Ge 4s": 0.038, "Ge 4p": 0.18}}, "ground_state": {"method": "r²SCAN", "program": "our DFT code", "energy_above_hull_meV_per_atom": 12, "magnetic_order": "none"}, "notes_on_the_results": {"notes": ["Within 1.5 eV of the Fermi level the density of states, per eV and atom and averaged over about 0.1 eV, is highest (1.00) at the lower end of that range. Within 1.5 eV of the Fermi level it is lowest (0.27) at −0.70 eV."]}, "run_times": {"this_property": ["Our DFT code, r²SCAN single point with density of states, 2 runs (7 atoms, 9×9×9 k-mesh, 16×16×16 k-mesh for the density of states): 87 to 92 s each on 16 vCPUs (AMD EPYC).", "Of these, the runs added for the analysis of the shells (methods run: r²SCAN) used 23 vCPU-minutes.", "Of these, the runs added for the analysis of the Fermi level (methods run: r²SCAN) used 25 vCPU-minutes.", "A calculation may also rest on runs that weren't added for it."]}}